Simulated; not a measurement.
{"formula": "WMnAl2", "space_group": "P4mm", "property": "electric field gradients and quadrupole couplings", "method": {"name": "r²SCAN", "program": "dft", "known_error": "In our tests on 74 crystals, 83 quadrupole couplings of various elements lay typically 10% from the measured ones, and within 25% four times in five, though small ones can be far off."}, "notes": ["The gradients are for atoms at rest. Vzz is the tensor's principal value of largest size. A coupling is the size of eQVzz/h, for the isotope's tabulated quadrupole moment Q (Stone, IAEA, INDC(NDS)-0833, 2021). A site's number counts its element's sites in the structure's order.", "Spin–orbit coupling is left out, which can move the gradients at and beside W. In our tests it moved some heavy elements' by next to nothing, and Bi's in Bi₂Se₃ by over half.", "We haven't compared a gradient at W with measurement, so the known error doesn't cover it."], "caution": "Some of these results are doubtful; see the notes after them.", "values": {"sites": {"W": {"Vzz_1e21_V_per_m2": 11.6, "asymmetry": 0.0}, "Mn": {"Vzz_1e21_V_per_m2": -2.49, "asymmetry": 0.0, "isotope": "55Mn", "quadrupole_coupling_size_MHz": 19.9, "highest_NQR_line_MHz": 5.97}, "Al1": {"Vzz_1e21_V_per_m2": -0.63, "asymmetry": 0.0, "Vzz_axis": "along c (towards a neighbouring W)", "isotope": "27Al", "quadrupole_coupling_size_MHz": 2.22, "highest_NQR_line_MHz": 0.666}, "Al2": {"Vzz_1e21_V_per_m2": -0.64, "asymmetry": 0.0, "Vzz_axis": "along c (towards a neighbouring Mn)", "isotope": "27Al", "quadrupole_coupling_size_MHz": 2.28, "highest_NQR_line_MHz": 0.684}}}, "structure": {"cell": {"a": 3.014, "c": 5.985}, "sites": [["W", "1a", 0, 0, 0], ["Mn", "1b", 0.5, 0.5, 0.2394], ["Al", "1a", 0, 0, 0.4595], ["Al", "1b", 0.5, 0.5, 0.7324]], "relaxed_in": "r²SCAN", "starting_structure": "a calculated one from the Alexandria database"}, "ground_state": {"method": "r²SCAN", "program": "dft", "energy_above_hull_meV_per_atom": 142, "magnetic_order": "none"}, "notes_on_the_results": {"notes": ["By Löwdin's projections, Al1's p orbital along the axis of Vzz holds 0.82 electrons, and the two across it 0.76 each on average; Al2's p orbital along the axis of Vzz holds 0.84 electrons, and the two across it 0.74 each on average. These counts move charge from anions to cations, so they compare only between sites with like neighbours, and to about 0.03 electron. In our tests an imbalance of under 0.2 electron followed the gradient poorly.", "At W and Mn, a coarser mesh of k-points may change the gradient by up to a quarter, or by 0.04 × 10²¹ V/m² where it is small."]}, "run_times": {"this_property": ["r²SCAN single point with electric field gradients (4 atoms, 17,576 k-points): 18 s on 16 vCPUs (AMD EPYC).", "r²SCAN single point with electric field gradients (4 atoms, 7,056 k-points): 31 s on 4 vCPUs (AMD EPYC).", "r²SCAN single point (4 atoms, 3,872 k-points): 24 s on 4 vCPUs (AMD EPYC).", "Together these used 8.5 vCPU-minutes."]}}